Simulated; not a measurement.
{"formula": "TiV(PO4)3", "space_group": "R3c", "property": "large polarons", "method": {"name": "r²SCAN, by Fröhlich's model and Feynman's solution of it, from the band masses, the Born charges and the vibrations at Γ", "program": "dft", "known_error": "In our tests on six simple semiconductors and halides, the electrons' coupling lay within 20% of the value that follows from measurements in five (listed by Devreese, arXiv:cond-mat/0004497) and was half of it in CuCl (whose measured phonon we took from memory), and holes, edges of d or f bands and compounds of Pb, Bi or Po weren't tested."}, "notes": ["Masses are in electron masses, at the polar phonons' energy from each band edge, and α is the Fröhlich coupling. The model leaves out short-range forces, which can trap a carrier whatever its α.", "Here k is in the reciprocal vectors of the cell that is given.", "The remaining notes are on the crystal's structure and ground state.", "The gap in r²SCAN is typically 20 to 30% too narrow, by our tests."], "caution": "Some of these results are doubtful; see the notes after them.", "values": {"electron_frohlich_coupling": null, "electron_polaron_binding_meV": null, "electron_polaron_mass_m_e": null, "hole_frohlich_coupling": null, "hole_polaron_binding_meV": null, "hole_polaron_mass_m_e": null, "mean_longitudinal_polar_phonon_meV": null}, "structure": {"cell": {"a": 8.473, "c": 21.513}, "sites": [["Ti", "6a", 0, 0, 0.0005], ["V", "6a", 0, 0, 0.2225], ["P", "18b", 0.0567, 0.3834, 0.2784], ["O", "18b", 0.0215, 0.1936, 0.5539], ["O", "18b", 0.0417, 0.1936, 0.2698], ["O", "18b", 0.1538, 0.4681, 0.6194], ["O", "18b", 0.1751, 0.4681, 0.3362]], "relaxed_in": "r²SCAN", "starting_structure": "a calculated one from the Materials Project"}, "ground_state": {"method": "r²SCAN", "program": "dft", "energy_above_hull_meV_per_atom": 34, "magnetic_order": "none"}, "notes_on_the_results": {"notes": ["A vibration at Γ is too near zero to tell whether the crystal would distort. It lies at 17i cm⁻¹, and its kinetic energy is 98% O.", "ε∞ is 4.60. What follows is for the undistorted crystal, and leaves out any vibration that stays imaginary with the long wave's own field. By the others, 1/ε∞ − 1/ε₀, as a mean over directions, is 0.168. The longitudinal polar modes that screen most lie between 59 and 153 meV. Of all this, only ε∞ counts as a value.", "Electrons, at the zone-boundary point k = (0, 0.5, 1): the conductivity mass is 3.8, and α uses ⟨√m⟩² = 4.8. Summed over the polar modes, α is 4.60, and with a mean phonon of 92 meV the length √(ħ/2mω) is 2.9 Å. The polaron is bound by 453 meV, and its mass is 29. With the band's anisotropy, the coupling is taken to add to the polaron's mass as α = 6.16 would in a round band. By direction and band, the masses run from about 2.3 to 20 or more, so one mass stands for them only roughly. The polaron's binding and mass are unsure, and α is rough, since the length is too short for a model that treats the crystal as a continuum. None of these numbers for the electrons counts as a value, since the crystal may distort.", "Holes, at Γ: the conductivity mass is 5.5, and α uses ⟨√m⟩² = 6.0, over 3 bands. Summed over the polar modes, α is 5.13, and with a mean phonon of 92 meV the length √(ħ/2mω) is 2.6 Å. The polaron is bound by 510 meV, and its mass is 25. The bands' mixing, which is left out, would make the polaron heavier. By direction and band, the masses run from about 1.7 to 15 or more, so one mass stands for them only roughly. The polaron's binding and mass are unsure, and α is rough, since the length is too short for a model that treats the crystal as a continuum. None of these numbers for the holes counts as a value, since the crystal may distort."]}, "run_times": {"this_property": ["r²SCAN DFPT Γ-point phonons, permittivity and Born charges with their ground state (34 atoms, 50 k-points, further k-points of its own for the field's response): 3.8 min on 16 vCPUs (Intel Xeon).", "r²SCAN DFPT Γ-point phonons with their ground state (34 atoms, 5×5×5 k-mesh): 7.6 min on 16 vCPUs (Intel Xeon).", "r²SCAN single point with band energies, 2 runs (34 atoms, 3×3×3 k-mesh): 26 s (bands at 98 k-points) and 36 s (bands at 56 k-points) on 16 vCPUs.", "Together these used 3.3 vCPU-hours."]}}